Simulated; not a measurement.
{"formula": "VNi9Zn2", "space_group": "P4/mmm", "property": "orbital make-up of the electronic states", "method": {"name": "r²SCAN, with Löwdin's projections of the states", "program": "our DFT code", "known_error": "In our tests on 61 crystals, our DFT code and VASP agreed within 0.05 eV on a centre and 1 point on a share nine times in ten, but another choice of orbitals often changes a share by 10 to 60% of itself, and typically moves a centre by 0.1 eV, or by 0.3 for an early metal's d and 0.7 for a metal's p."}, "notes": ["Our DFT code projects the states on free atoms' orbitals, made orthogonal by Löwdin's method, and our own script averages over energy, so counts and shares are approximate.", "A shell's centre is the mean energy of the middle 80% of its filled states, over all its element's atoms, and its marks are the means around their 10% and 90% points. Its count includes its share of the bonds, so a formally empty shell has one too.", "In our tests against measurement (in arXiv:1505.05245 and arXiv:2007.11150), r²SCAN put the d states of Zn and Cd 1.6 to 3.2 eV too high.", "Energies are from the Fermi level, and states are counted down to −12 eV, or −17 for V 3d and Zn 3d. A shell may have gaps between its marks, so its centre is a mean and needn't be a level. Weight in a distant band can pull a mark far out, and the centre too.", "Densities of states are of both spins, and are converged to about 5%, except beside narrow peaks and in dips. Those at the Fermi level are averaged over about 0.1 eV, so beside a steep edge they take in its tail.", "The rest of the states lies in shells that aren't named, such as most elements' outer s, or in no orbital, as between the atoms. Most metals' empty p shells aren't projected on, so their neighbours' counts and shares take in part of that weight.", "The remaining notes are on the crystal's structure and ground state.", "r²SCAN can give a metal moments that are too large, or that the real one lacks, and can choose the wrong order."], "caution": "The crystal's structure or ground state is in some doubt; see the notes after the results.", "structure": {"cell": {"a": 3.525, "c": 10.564}, "sites": [["V", "1a", 0, 0, 0], ["Ni", "1c", 0.5, 0.5, 0], ["Ni", "2e", 0, 0.5, 0.5], ["Ni", "2h", 0.5, 0.5, 0.3322], ["Ni", "4i", 0, 0.5, 0.1624], ["Zn", "2g", 0, 0, 0.3332]], "relaxed_in": "r²SCAN", "starting_structure": "a calculated one, made by putting other elements into a structure from the Materials Project or the Crystallography Open Database and relaxing it with the learned potential PET-OMat"}, "values": {"filled_shells": {"V 3d": {"electrons_per_atom": 4.0, "centre_eV": -2.76, "lower_mark_eV": -4.7, "upper_mark_eV": -0.7}, "Ni 3d": {"electrons_per_atom": 8.9, "centre_eV": -2.03, "lower_mark_eV": -3.8, "upper_mark_eV": -0.7}, "Zn 3d": {"electrons_per_atom": 10.0, "centre_eV": -7.24, "lower_mark_eV": -7.5, "upper_mark_eV": -6.4}}, "states_at_the_fermi_level_per_eV_per_atom": 0.55, "mean_states_per_eV_per_atom_in_ranges_from_the_fermi_level": {"−1.5 to 0 eV": 1.81, "−0.3 to 0 eV": 0.72, "0 to 0.3 eV": 0.54, "0 to 1.5 eV": 0.7}, "shares_at_the_fermi_level_percent": {"Ni 3d": 77, "V 3d": 8, "the rest": 14}, "states_at_the_fermi_level_per_eV_per_atom_of_its_element": {"V 3d": 0.56, "Ni 3d": 0.57, "Zn 3d": 0.015}}, "ground_state": {"method": "r²SCAN", "program": "our DFT code", "energy_above_hull_meV_per_atom": 6, "magnetic_order": "ferromagnetic", "kind_of_order_is_decided_in_this_method": false}, "notes_on_the_results": {"notes": ["Within 1.5 eV of the Fermi level the density of states, per eV and atom and averaged over about 0.1 eV, is highest (2.53) at −1.30 eV. Within 1.5 eV of the Fermi level it is lowest (0.42) at the upper end of that range.", "The remaining notes are on the crystal's structure and ground state.", "The magnetic order is undecided, since the lowest states are too close to rank with confidence."]}, "run_times": {"this_property": ["Our DFT code, r²SCAN single point with density of states (12 atoms, 400 k-points, 2,527-point k-mesh for the density of states, spin-polarised): 62 s on 16 vCPUs (AMD EPYC)."]}}